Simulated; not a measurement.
{"formula": "Ni2AgGa", "space_group": "P4/mmm", "property": "optical response and colour of a metal", "method": {"name": "r²SCAN", "program": "dft", "known_error": "In our tests on 21 metals, its reflectance near 633 nm missed the measured one by 4 percentage points in the median, but by 19 to 28 in copper, TiN and AuAl₂, and in an earlier test by 38 in VN."}, "notes": ["The spectrum is that of independent particles, without local fields or spin–orbit coupling. The free electrons' damping isn't calculated, but taken as 0.1 eV. The transitions between bands are smeared by 0.1 eV, and their lifetimes, which would smooth peaks and dips, are left out.", "A reflectance is a flat surface's at normal incidence, and the colour is that of its mirror reflection in daylight. They and ε are means over polarisations. The film is free-standing and has that mean ε, and the sunlight is AM1.5G. The sphere is far smaller than the wavelength, and a value for a range is a mean over photon energy.", "r²SCAN puts the filled d bands of Ag too high, so any transitions from them begin too low, in a true metal by some tenths of an eV.", "The lowest plasmon is taken as the first energy at which ε₁ rises through zero with an ε₂ under 2, or under 5 if that zero is sharp. The strongest peak of energy loss can lie far higher. Over 8 eV ε₁ often grazes zero, so the plasmon can be many eV wide, and another zero could have counted. Its energy hasn't been tested against measurement."], "values": {"unscreened_plasma_energy_of_free_electrons_eV": 3.64, "least_unscreened_plasma_energy_over_polarisations_eV": 3.13, "polarisation_of_plasmon_and_onset": "along c", "lowest_plasmon_eV": 11.94, "interband_onset_eV": null, "reflectance_percent": {"450 nm": 47, "550 nm": 56, "633 nm": 60, "650 nm": 62}, "permittivity_at_633_nm": {"ε1": -6.9, "ε2": 17}, "interband_ε2": {"0.5 eV": 44, "0.75 eV": 83, "1 eV": 69, "1.25 eV": 42, "1.5 eV": 27, "2 eV": 16, "3 eV": 12, "5 eV": 6.5}, "plasmonic_quality_−ε1/ε2_at_633_nm": 0.41, "colour_CIELAB": {"L*": 80, "a*": 1, "b*": 9, "C*": 9}, "sunlight_absorbed_by_an_opaque_piece_percent": 37, "daylight_through_a_10_nm_film_percent": 29, "width_of_hyperbolic_range_eV": 0.0, "absorption_of_a_small_sphere_in_water_um2_per_um3": {"400 to 700 nm": 18, "700 to 1350 nm": 4.0}, "mean_interband_ε2_from_800_to_2500_nm": 56}, "structure": {"cell": {"a": 3.847, "c": 3.462}, "sites": [["Ni", "2e", 0, 0.5, 0.5], ["Ag", "1a", 0, 0, 0], ["Ga", "1c", 0.5, 0.5, 0]], "relaxed_in": "r²SCAN", "starting_structure": "a calculated one from the Alexandria database"}, "ground_state": {"method": "r²SCAN", "program": "dft", "energy_above_hull_meV_per_atom": 198, "magnetic_order": "none"}, "notes_on_the_results": {"notes": ["The free electrons' plasma energy is 3.64 eV (3.1 across c and 4.5 along c). The plasmon is given for light polarised along c, where the crystal conducts best. That polarisation's ε₁ first rises through zero at 0.48 eV, but with an ε₂ of 68 that is too damped to count as a plasmon. The lowest zero that is sharp, or has little loss, is the plasmon at 11.94 eV.", "Up to 8 eV, the mean ε₂ of the transitions between bands has local peaks of 88 at 0.8 eV and 17 at 3.5 eV. For light polarised along c, the ε₂ of the transitions between bands is already over 1 at 0.3 eV, the lowest energy that is looked at, so no onset is given. A clear window, in which it stays under 1 just above the plasmon, is looked for only where the plasmon lies under 5 eV.", "At 633 nm, by axis, ε is −3.1 + 17i across c and −15 + 17i along c. Depending on the polarisation, it reflects 55% across c and 71% along c, a contrast of 16 points.", "Between 0.5 and 5 eV, a small sphere of it in water absorbs with its most prominent peak at 3.16 eV, where its cross-section for each volume is 27 μm² per μm³ and ε is −1.5 + 7.8i for the polarisation that absorbs most. By 5 eV that cross-section has risen further, to 81. The sphere's plasmon needs ε₁ near −3.5 and a small ε₂.", "From 2.47 eV to 3.27 eV, ε₁ is negative for one polarisation and positive for another, and that is the widest of several such stretches. But to count as hyperbolic it has to be larger in size than ε₂ in both, and no such range is 0.05 eV wide. Within that stretch it comes nearest at 3.14 eV, where ε is 3.0 + 14i across c and −1.7 + 7.8i along c."]}, "run_times": {"this_property": ["r²SCAN single point with independent-particle optics (4 atoms, 1,134 k-points, 567-point k-mesh for the optics, 63 bands, k·p interpolation between the k-points): 51 s on 4 vCPUs (Intel Xeon)."]}}